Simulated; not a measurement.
{"formula": "La2AsO2", "space_group": "I4/mmm", "property": "Bader charges", "method": {"name": "r²SCAN, with Bader's analysis of the density", "program": "our DFT code", "known_error": "In our tests on over 100 crystals, our DFT code's and VASP's mean charges of an element differed by 0.01 e in the median, and by about 0.3 e at most, in perchlorates, where our DFT code's match a calculation with all the electrons."}, "notes": ["A Bader charge is not an oxidation state: in a salt it's usually smaller, and in an alloy it also counts how the atoms share the space.", "Our own script averages the atoms' charges, and gives any maximum of the density on a bond between two like atoms of a non-metal or metalloid to those atoms.", "Electrons between the atoms, as in an electride, count as an atom's unless the density has a maximum there."], "structure": {"cell": {"a": 3.987, "c": 13.525}, "sites": [["La", "4e", 0, 0, 0.3429], ["As", "2a", 0, 0, 0], ["O", "4d", 0, 0.5, 0.25]], "relaxed_in": "r²SCAN", "starting_structure": "a calculated one from the Alexandria database"}, "values": {"mean_charges_e": {"La": 2.0, "As": -1.31, "O": -1.34}, "mean_basin_volumes_Å3": {"La": 20.6, "As": 39.5, "O": 13.4}}, "ground_state": {"method": "r²SCAN", "program": "our DFT code", "energy_above_hull_meV_per_atom": 73, "magnetic_order": "none"}, "run_times": {"this_property": ["Our DFT code, r²SCAN single point with Bader charges (5 atoms, 800 k-points): 19 s on 4 vCPUs (Intel Xeon)."]}}